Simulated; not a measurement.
{"formula": "NaCo2F5", "space_group": "Cmcm", "property": "band gap", "method": {"name": "HSE06, without phonons or spin–orbit coupling", "program": "dft", "known_error": "In our tests on 44 magnetic insulators of 3d metals, HSE06 missed the measured gap, mostly an edge of absorption, by 0.7 eV on average, and was usually too wide."}, "notes": ["Whether the gap is direct is judged in the zone of the magnetic cell, which is twice as large as the crystal's primitive cell and folds its bands.", "Excitations within a partly filled d shell can absorb light far below this gap.", "The remaining notes are on the crystal's structure and ground state.", "r²SCAN+U can choose the wrong magnetic order, or give one to a crystal that really has none."], "values": {"band_gap_eV": 5.05, "gap_type": "direct", "least_direct_gap_eV": 5.05, "sizes_of_the_largest_moments_within_atomic_spheres_μB": {"Co": 2.63}}, "structure": {"cell": {"a": 3.871, "b": 10.695, "c": 9.899}, "sites": [["Na", "4c", 0, 0.0893, 0.25], ["Co", "8f", 0, 0.3622, 0.0589], ["F", "4c", 0, 0.2972, 0.25], ["F", "8f", 0, 0.1701, 0.5086], ["F", "8f", 0, 0.4595, 0.6206]], "relaxed_in": "r²SCAN+U (U = 2.3 eV on Co)", "starting_structure": "a calculated one from the Alexandria database"}, "ground_state": {"method": "r²SCAN+U", "program": "dft", "energy_above_hull_meV_per_atom": 48, "band_gap_eV": 4.12, "magnetic_order": "antiferromagnetic"}, "run_times": {"this_property": ["HSE06 single point with band energies (32 atoms, 18 k-points, bands at 9 k-points, spin-polarised): 43 s on 16 vCPUs (AMD EPYC)."]}}